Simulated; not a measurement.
{"subject": "Diffusion of one W adatom on Cu(111) with Zr in a quarter of its top layer", "series": ["Adatoms on Cu(111) with Zr in a quarter of its top layer, in which the adatom changes", "W adatoms on Cu(111), with a solute in a quarter of its top layer, in which the solute changes"], "substrate": "The cell has Cu₆₀Zr₄ and one adatom, in 10.07 × 10.07 Å at 60°, and is 21.7 Å high. It was cut from the fcc crystal (a = 3.561 Å in r²SCAN+rVV10), with close-packed rows along x, and its lowest 32 atoms are held. The added element's arrangement is a chosen model, p(2×2), and wasn't compared with others, such as mixed, clustered or misfitted ones. The clean slab was relaxed in each semilocal method, also from one random shake, which found nothing lower by over 0.02 eV. No other reconstruction was tried, whatever the real face does.", "method": {"r²SCAN+rVV10": "Plane-wave PAW in the DFT code, with a cutoff of 450 eV (the middle of a smooth one), 3 × 3 k-points centred on Γ, Gaussian smearing of 0.15 eV extrapolated to zero, and a dipole correction. Spin is collinear, with a free moment. Each site and saddle is converged to 0.03 eV/Å on DFT's own forces, and each saddle's DFT curvature along its path is negative or nearly zero, unless a doubt says otherwise. Forces had an SCF tolerance of 1e-6 eV an atom, which is looser than the default. Each energy had the default, and the program's search for lower electronic states.", "PBEsol": "Converged in the same way at its own lattice constant (+0.1%), with a cutoff of 420 eV. r²SCAN+rVV10's points didn't give its barriers, so it had a search of its own, from those paths.", "RPBE": "Converged in the same way at its own lattice constant (+3.2%), with a cutoff of 420 eV. r²SCAN+rVV10's points didn't give its barriers, so it had a search of its own, from those paths.", "search": "The learned potential PET-MAD-S v1.6.0, corrected to this case's 43 r²SCAN+rVV10 points, proposed the structures. From 10 unlike places it found 3 sites and traced 3 paths between sites, and 5 exchanges with one surface atom, of which DFT followed the lowest if it came within about 0.6 eV of the hops. Every energy here is DFT's, but which sites a saddle joins, and the stability of each point in other directions, rest on that corrected potential. An exchange that DFT didn't follow can still end far below the adatom's lowest site.", "left_out": "The energies have no zero-point or thermal part, and no spin–orbit coupling. The cell is neutral, and the surface has no defects but those named."}, "known_errors": ["No measurement on a strained, capped, alloyed or partly covered metal was compared. Against 87 measured barriers on flat faces, mostly of metals, r²SCAN+rVV10's median error is 26% (0.08 eV), more often too high than too low, which misses our mark of 20%. Between cases that share an adatom or a substrate and differ by over 0.1 eV, it has the right order in 169 of 186 pairs, with a mean error of 47% of the mean difference. The measurements have errors too, and those of different laboratories sometimes differ severalfold. On the 67 that all three have, the median errors are 25% in r²SCAN+rVV10, 26% in PBEsol and 19% in RPBE.", "Against 26 measured adsorption energies of metal atoms, nearly all on metals, r²SCAN+rVV10's median error is 26% (0.53 eV; always guessing the measured median gives 15%), and it binds too strongly in 21. That misses our mark of 10%.", "A harder search from other starts, begun on another potential, was made for 24 random cases of this sort. It changed none of 31 barriers by over 0.03 eV, and 2 more had a value in only one of the searches. Rearranged structures are only met by chance, and it met one over 0.1 eV below the usual search's lowest in 1 of those cases. In one its lowest site was 1.6 eV (20%) higher.", "In 15 random cases on flat metals, two more layers with a finer k-mesh and more vacuum changed barriers by a mean of 0.01 eV (2% of their mean size) and at most 0.03 eV, and adsorption energies by a mean of 0.04 eV (1% or less of their mean size) and at most 0.14 eV. In 1 case the larger cell gave no barrier. In one more the two cells' lowest sites were unlike structures, 2.8 eV apart.", "In 11 random cases on flat metals, a wider cell changed barriers by a mean of 0.01 eV (3% of their mean size) and at most 0.07 eV, and adsorption energies by a mean of 0.04 eV (1% of their mean size) and at most 0.11 eV. In one more the two cells' lowest sites were unlike structures, 1.1 eV apart."], "meanings": "An adsorption energy is from the clean slab and the free atom, and is negative where the atom binds. A barrier for hopping is the highest saddle on the lowest route that was found from the adatom's lowest site to a copy of it, less that site's energy. A structure counts as rearranged, and not as a site, if an atom of the slab has left its place, or if the adatom lies over 2 Å below where it would touch the slab from above (by covalent radii). In an exchange the adatom takes a surface atom's place, and that atom becomes the adatom. Its barrier also counts from the lowest site.", "doubts": ["Some of these results are doubtful; see the notes after them."], "energies_eV": {"barrier for hopping, in the easiest direction": {"r²SCAN+rVV10": 0.076, "PBEsol": 0.028, "RPBE": 0.114}, "barrier for exchange with a surface atom": {"PBEsol": 0.67, "RPBE": 0.476}, "adsorption energy": {"r²SCAN+rVV10": -4.342, "PBEsol": -5.071, "RPBE": -3.835}}, "agreement_between_methods": ["The barrier for hopping spans 0.086 eV among these 3 methods, or 118% of their mean size.", "The adsorption energy spans 1.236 eV among these 3 methods, or 28% of their mean size.", "Of the easiest hop and exchange, the easiest hop is lower in PBEsol and RPBE.", "They agree on the sign of each energy that more than one of them gives."], "rates_per_second": {"about": "At 25, 100, 250 and 400 °C, for crossing one copy of that saddle from the site that its barrier counts from, by transition-state theory with no tunnelling or recrossing. Every method takes r²SCAN+rVV10's prefactors, which treat the adatom alone, on a held slab, as a quantum harmonic oscillator. The prefactors haven't been checked against measurements, and an error of 0.1 eV in a barrier changes a rate 49-fold at 25 °C and 5.6-fold at 400 °C.", "hopping, in the easiest direction": {"prefactor": "1.2e12, 1.2e12, 1.2e12, 1.2e12 (from vibrations of 1.9, 1.9 and 3.8 THz at the site, and 2.6 and 4.5 THz across the saddle)", "note": "The barrier is under 3 kT from 25 °C in r²SCAN+rVV10 and PBEsol, and from 250 °C in RPBE. The motion is then no longer by separate hops, and the rate is only a scale.", "r²SCAN+rVV10": "6.1e10, 1.1e11, 2.2e11, 3.2e11", "PBEsol": "3.9e11, 4.9e11, 6.3e11, 7.3e11", "RPBE": "1.4e10, 3.4e10, 9.4e10, 1.7e11", "fastest_over_slowest": "28, 15, 6.7, 4.4"}, "exchange with a surface atom": {"prefactor": "1.2e12, 1.2e12, 1.2e12, 1.2e12 (assumed to be that for hopping in the easiest direction, so these rates may be tenfold off or more)", "PBEsol": "5.5e0, 1.0e3, 4.1e5, 1.1e7", "RPBE": "1.1e4, 4.4e5, 3.1e7, 3.2e8", "fastest_over_slowest": "1.9e3, 4.2e2, 74, 28"}}, "routes_in_r²SCAN+rVV10": {"barrier for hopping, in the easiest direction": "Routes of this height span the whole plane. On the corrected potential one of them has 4 moves, of 1.5, 1.4, 1.5 and 1.4 Å, and advances by (-5.0, 0.0) Å."}, "sites_and_saddles_in_r²SCAN+rVV10": {"lowest site": {"place": "an hcp hollow (above an atom of the second layer)", "nearest_neighbours_A": "1 Cu at 2.55, 2 Cu at 2.58, 1 Zr at 2.72, 1 Zr at 2.74, 1 Zr at 2.91", "height_over_the_clean_slab's_outermost_atom_A": 1.35, "most_displaced_atom_of_the_slab": "Zr, by 0.62 Å", "adatom's_Bader_charge_e": -0.66, "adatom's_Hirshfeld_moment_muB": 0.5, "cell's_moment_muB": 1.15, "change_in_the_work_function_eV": 0.13, "atoms_around_the_adatom_A": "W 0.00 0.00 0.00; Cu 0.00 -1.47 -2.09; Cu -1.30 0.80 -2.08; Cu 1.31 0.80 -2.08; Zr -2.27 -1.28 -0.78; Zr 2.29 -1.28 -0.79; Zr 0.00 2.76 -0.93; Cu 0.00 0.05 -4.03"}, "saddle of the hop": {"energy_over_the_lowest_site_eV": 0.076, "place": "0.2 Å from the site atop an atom", "nearest_neighbours_A": "1 Cu at 2.31, 2 Zr at 2.53", "height_over_the_clean_slab's_outermost_atom_A": 1.3, "most_displaced_atom_of_the_slab": "Zr, by 0.52 Å", "adatom's_Bader_charge_e": -0.49, "adatom's_Hirshfeld_moment_muB": 0.0, "change_in_the_work_function_eV": 0.07, "adatom's_rough_share_of_the_motion_along_the_path": 0.78, "atoms_around_the_adatom_A": "W 0.00 0.00 0.00; Cu 0.22 0.13 -2.30; Zr -1.04 2.17 -0.79; Zr 1.36 -1.99 -0.80; Cu -1.06 -2.03 -1.79; Cu -2.29 0.09 -1.79; Cu 2.66 0.07 -1.81; Cu 1.39 2.27 -1.81"}, "other site 1": {"energy_over_the_lowest_site_eV": 0.032, "place": "an fcc hollow (above no atom of the second layer)", "nearest_neighbours_A": "1 Cu at 2.53, 2 Cu at 2.56, 2 Zr at 2.76, 1 Zr at 2.95", "height_over_the_clean_slab's_outermost_atom_A": 1.28, "most_displaced_atom_of_the_slab": "Zr, by 0.56 Å", "adatom's_Bader_charge_e": -0.64, "adatom's_Hirshfeld_moment_muB": 0.53, "cell's_moment_muB": 1.1, "change_in_the_work_function_eV": 0.13, "atoms_around_the_adatom_A": "W 0.00 0.00 0.00; Cu -1.30 -0.75 -2.03; Cu 1.38 -0.75 -2.02; Cu 0.04 1.57 -2.02; Zr 0.04 -2.65 -0.77; Zr -2.28 1.36 -0.77; Zr 2.43 1.40 -0.91; Cu 0.04 -1.47 -3.92; Cu -1.25 0.77 -3.92"}, "other site 2": {"energy_over_the_lowest_site_eV": 0.072, "place": "the site atop an atom", "nearest_neighbours_A": "1 Cu at 2.30, 2 Zr at 2.53", "height_over_the_clean_slab's_outermost_atom_A": 1.28, "most_displaced_atom_of_the_slab": "Zr, by 0.50 Å", "adatom's_Bader_charge_e": -0.49, "adatom's_Hirshfeld_moment_muB": 0.0, "change_in_the_work_function_eV": 0.08, "atoms_around_the_adatom_A": "W 0.00 0.00 0.00; Cu 0.00 0.07 -2.30; Zr -2.40 0.04 -0.80; Zr 2.40 0.04 -0.80; Cu -1.25 -2.09 -1.78; Cu 1.25 -2.09 -1.78; Cu -1.23 2.19 -1.77; Cu 1.23 2.19 -1.77"}}, "in_the_other_searches": {"PBEsol": {"lowest site": {"place": "0.6 Å from an fcc hollow (above no atom of the second layer)", "nearest_neighbours_A": "1 Cu at 2.35, 2 Zr at 2.58, 2 Cu at 2.62", "size_of_the_adatom's_moment_muB": 0.0}, "saddle of the easiest hop": {"place": "0.4 Å from the site atop an atom", "nearest_neighbours_A": "1 Cu at 2.31, 2 Zr at 2.54", "size_of_the_adatom's_moment_muB": 0.0}}, "RPBE": {"lowest site": {"place": "0.7 Å from an fcc hollow (above no atom of the second layer)", "nearest_neighbours_A": "1 Cu at 2.40, 1 Zr at 2.60, 1 Zr at 2.61, 1 Cu at 2.69, 1 Cu at 2.70", "size_of_the_adatom's_moment_muB": 0.0}, "saddle of the easiest hop": {"place": "an hcp hollow (above an atom of the second layer)", "nearest_neighbours_A": "1 Cu at 2.62, 2 Cu at 2.63, 1 Zr at 2.71, 1 Zr at 2.76, 1 Zr at 2.96", "size_of_the_adatom's_moment_muB": 0.0}}}, "clean_surface": {"work_function_eV": {"r²SCAN+rVV10": 3.4, "PBEsol": 3.5, "RPBE": 3.42}, "top_layer's_d_band_centre_from_the_Fermi_level_eV": {"r²SCAN+rVV10": {"Cu": -3.36, "Zr": 0.28}}}, "free_atom": {"moment_muB": {"r²SCAN+rVV10": 6.0, "PBEsol": 6.0, "RPBE": 6.0}, "note": "Each is that method's lowest state, while the real atom has 4 unpaired electrons (by ASE's table)."}, "notes_on_the_results": {"doubts": ["The search met a structure in which the atom has gone beneath the surface, or displaced or reacted with its atoms, and which is 0.54 eV lower in RPBE. So any barriers are those of a metastable adatom, and the barrier to that structure, which wasn't calculated, may be lower."]}, "run_times": ["r²SCAN+rVV10 relaxation of a bulk metal in the DFT code (1 atoms): 8 s on 8 vCPUs (AMD EPYC).", "r²SCAN+rVV10 relaxation of a clean slab (64 atoms): 324 s on 16 vCPUs (AMD EPYC).", "search for sites and paths on the learned potential PET-MAD-S v1.6.0 (65 atoms): 390 s on 8 vCPUs (AMD EPYC).", "r²SCAN+rVV10 single points that steer the search in the DFT code, 6 runs (65 atoms): 122 to 725 s each on 16 vCPUs (AMD EPYC 9755, Intel Xeon, Intel Xeon 6975P-C).", "search for sites and paths on the learned potential PET-MAD-S v1.6.0, corrected to the DFT points so far, 25 runs (65 atoms): 138 to 1,072 s each on 8 vCPUs (AMD EPYC, Intel Xeon).", "r²SCAN+rVV10 points that settle a minimum, and its search for lower states, in the DFT code, 3 runs (65 atoms): 794 to 1,779 s each on 16 vCPUs (Intel Xeon).", "r²SCAN+rVV10 points that settle a saddle, and its search for lower states, in the DFT code, 5 runs (65 atoms): 840 to 1,832 s each on 16 vCPUs (AMD EPYC, Intel Xeon).", "r²SCAN+rVV10 single point of a clean slab, with the search for lower states, in the DFT code (64 atoms): 761 s on 16 vCPUs (AMD EPYC).", "r²SCAN+rVV10 states of a free atom in the DFT code (1 atoms): 31 s on 8 vCPUs (AMD EPYC).", "r²SCAN+rVV10 single points for the adatom's vibrations in the DFT code, 2 runs (65 atoms): 368 to 1,297 s each on 16 vCPUs (AMD EPYC, Intel Xeon).", "PBEsol relaxation of a bulk metal in the DFT code (1 atoms): 7 s on 8 vCPUs (AMD EPYC).", "PBEsol relaxation of a clean slab, 2 runs (64 atoms): 36 to 222 s each on 16 vCPUs (Intel Xeon).", "PBEsol single point of a clean slab, with the search for lower states, in the DFT code (64 atoms): 152 s on 16 vCPUs (AMD EPYC).", "PBEsol states of a free atom in the DFT code (1 atoms): 13 s on 8 vCPUs (AMD EPYC).", "PBEsol points that settle a minimum, and its search for lower states, in the DFT code, 5 runs (65 atoms): 170 to 483 s each on 16 vCPUs (AMD EPYC, Intel Xeon).", "PBEsol points that settle a saddle, and its search for lower states, in the DFT code, 5 runs (65 atoms): 348 to 1,942 s each on 16 vCPUs (AMD EPYC, Intel Xeon).", "PBEsol single points that steer the search in the DFT code (65 atoms): 43 s on 16 vCPUs (Intel Xeon 6975P-C).", "PBEsol single points that steer the search in the DFT code (65 atoms): 13 s on one H100.", "PBEsol points that settle a minimum, and its search for lower states, in the DFT code (65 atoms): 38 s on one H100.", "PBEsol points that settle a saddle, and its search for lower states, in the DFT code, 2 runs (65 atoms): 39 to 52 s each on one H100.", "search for sites and paths on the learned potential PET-MAD-S v1.6.0, corrected to the DFT points so far, 2 runs (65 atoms): 414 to 416 s each on 16 vCPUs (Intel Xeon).", "RPBE relaxation of a bulk metal in the DFT code (1 atoms): 6 s on 8 vCPUs (AMD EPYC).", "RPBE relaxation of a clean slab, 2 runs (64 atoms): 30 to 284 s each on 16 vCPUs (AMD EPYC, Intel Xeon).", "RPBE single point of a clean slab, with the search for lower states, in the DFT code (64 atoms): 217 s on 16 vCPUs (AMD EPYC).", "RPBE states of a free atom in the DFT code (1 atoms): 13 s on 8 vCPUs (AMD EPYC).", "RPBE points that settle a minimum, and its search for lower states, in the DFT code, 5 runs (65 atoms): 187 to 1,163 s each on 16 vCPUs (AMD EPYC, Intel Xeon).", "RPBE points that settle a saddle, and its search for lower states, in the DFT code, 6 runs (65 atoms): 409 to 1,278 s each on 16 vCPUs (AMD EPYC, Intel Xeon).", "RPBE single points that steer the search in the DFT code, 2 runs (65 atoms): 67 to 138 s each on 16 vCPUs (AMD EPYC).", "RPBE points that settle a minimum, and its search for lower states, in the DFT code, 2 runs (65 atoms): 30 to 45 s each on one H100.", "RPBE single points that steer the search in the DFT code (65 atoms): 12 s on one H100.", "RPBE points that settle a saddle, and its search for lower states, in the DFT code (65 atoms): 48 s on one H100.", "r²SCAN+rVV10 points that settle a minimum, and its search for lower states, in the DFT code (65 atoms): 58 s on one H100."]}